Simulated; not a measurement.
{"formula": "C19H11BrN2O3", "space_group": "P-1", "property": "refractive index and optical absorption", "method": {"name": "r²SCAN+rVV10 by independent particles, moved to HSE06's gap, without excitons, local fields, phonons or spin–orbit coupling", "program": "dft", "known_error": "In our tests on three crystals of molecules or rare-gas atoms the refractive index was 6 to 9% too high, partly because their relaxed cells are denser than the measured ones."}, "notes": ["Local fields, which are strong in a molecule or a molecular ion, would lower the index most along its bonds, and can halve the birefringence, though they hardly changed a carbonate's.", "The onsets rest on HSE06's gap, which is too narrow in such crystals, and leave out excitons, which lower a real edge and so take back much of that error, or reverse it. In our two tests, that gap lay 0.3 and 0.4 eV above the measured edge of absorption.", "The remaining notes are on the crystal's structure and ground state.", "In a crystal of molecules, the gap in r²SCAN+rVV10 was typically 35 to 45% narrower than by G₀W₀ in our tests."], "caution": "Some of these results are doubtful; see the notes after them.", "values": {"refractive_index_at_long_wavelengths": 1.82, "electronic_permittivity": 3.32, "refractive_index_at_589_nm": 1.89, "refractive_index_at_589_nm_by_polarisation": {"at 20° from c": 1.65, "at 48° from b": 1.85, "at 38° from a": 2.14}, "birefringence_at_long_wavelengths": 0.407, "birefringence_at_589_nm": 0.49, "abbe_number": 14, "onset_of_direct_absorption_at_1_per_μm_eV": 3.08, "onset_above_band_gap_eV": 0.02, "onset_of_direct_absorption_at_10_per_μm_eV": 3.84, "direct_absorption_at_589_nm_per_μm": 0, "efficiency_of_an_ideal_solar_cell_0.5_μm_thick_by_direct_absorption_percent": 2.3}, "structure": {"cell": {"a": 7.794, "b": 10.825, "c": 11.218, "alpha": 114.68, "beta": 104.76, "gamma": 98.27}, "sites": [["C", "2i", 0.0397, 0.3197, 0.304], ["C", "2i", 0.0431, 0.9662, 0.7688], ["C", "2i", 0.0457, 0.3224, 0.637], ["C", "2i", 0.0673, 0.4654, 0.3377], ["C", "2i", 0.0706, 0.4707, 0.6554], ["C", "2i", 0.0649, 0.3553, 0.8782], ["C", "2i", 0.1347, 0.1071, 0.253], ["C", "2i", 0.1372, 0.7552, 0.7178], ["C", "2i", 0.1455, 0.3264, 0.7755], ["C", "2i", 0.1595, 0.7503, 0.4178], ["C", "2i", 0.1769, 0.2492, 0.2895], ["C", "2i", 0.1546, 0.3572, 1.0031], ["C", "2i", 0.1801, 0.8983, 0.7548], ["C", "2i", 0.2223, 0.8959, 0.4665], ["C", "2i", 0.2454, 0.5489, 0.6679], ["C", "2i", 0.2898, 0.6772, 0.411], ["C", "2i", 0.3172, 0.2997, 0.7997], ["C", "2i", 0.3259, 0.3301, 0.0284], ["C", "2i", 0.4035, 0.3015, 0.925], ["H", "2i", 0.0702, 0.6263, 0.1402], ["H", "2i", 0.0739, 0.0771, 0.7955], ["H", "2i", 0.1076, 0.2646, 0.5611], ["H", "2i", 0.0892, 0.3778, 0.0812], ["H", "2i", 0.2402, 0.0521, 0.2431], ["H", "2i", 0.3145, 0.3082, 0.3087], ["H", "2i", 0.3177, 0.9535, 0.7699], ["H", "2i", 0.3804, 0.2743, 0.7205], ["H", "2i", 0.3956, 0.331, 0.1255], ["H", "2i", 0.4547, 0.3442, 0.5706], ["H", "2i", 0.466, 0.1713, 0.5247], ["O", "2i", 0.2413, 0.5335, 0.3604], ["O", "2i", 0.2715, 0.6888, 0.6993], ["O", "2i", 0.3748, 0.5012, 0.6505], ["N", "2i", 0.2793, 0.0169, 0.507], ["N", "2i", 0.4717, 0.7276, 0.4508], ["Br", "2i", 0.366, 0.7432, 0.0482]], "relaxed_in": "r²SCAN+rVV10", "starting_structure": "a measured one from the Crystallography Open Database"}, "ground_state": {"method": "r²SCAN+rVV10", "program": "dft", "energy_above_hull_meV_per_atom": 298, "magnetic_order": "none"}, "notes_on_the_results": {"notes": ["Every transition is moved up by 0.77 eV, which makes the least direct gap 3.08 eV, as in HSE06. That is also its band gap, to within 0.02 eV.", "The transition across r²SCAN+rVV10's least direct gap, at Γ, is weak: its Kane energy 2|p|²/m is 0.26 eV, as a mean over polarisations. The first transition at that point whose mean Kane energy is 1 eV or more lies 0.77 eV higher.", "Some polarisation reaches 1 per μm at 3.08 eV, but from 3.32 to 3.51 eV none does, and only at 4.19 eV do they all. The first polarisation lies at 38° from b and the last at 21° from c, 76° apart. In between, the strongest absorption falls back to 0.00 per μm, at 3.42 eV.", "Up to 10 eV, the mean ε₂, smoothed by 0.1 eV, has peaks of 2.7 at 4.3 eV, 1.9 at 4.8 eV, 5.2 at 5.9 eV and 2.7 at 8.7 eV.", "Sunlight (AM1.5G) offers 1.5 mA/cm² above the band gap of 3.06 eV, of which a film 500 nm thick on a mirror, with no reflection at its front, absorbs 0.9. With only the radiative loss of a perfect absorber with that gap, a film's efficiency would be 2.3%.", "A weaker band lies below the main absorption, and the onset at 1 per μm may be either's.", "The remaining notes are on the crystal's structure and ground state.", "Its volume ends 8% smaller than in the measured structure from which it began. The calculation leaves out thermal and zero-point expansion."]}, "run_times": {"this_property": ["HSE06 single point with band energies (72 atoms, 12 k-points, bands at 6 k-points): 78 s on 32 vCPUs (Intel Xeon).", "r²SCAN+rVV10 single point with independent-particle optics (72 atoms, 36 k-points, 307 bands, k·p interpolation between the k-points): 2.4 min on 16 vCPUs (Intel Xeon).", "r²SCAN+rVV10 single point with independent-particle optics (72 atoms, 36 k-points, 1 k-point for the optics, 95 empty bands): 78 s on 16 vCPUs (Intel Xeon).", "Together these used 1.7 vCPU-hours."]}}